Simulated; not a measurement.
{"formula": "K2YNpTe4", "space_group": "P2/m", "property": "magnetic ground state among collinear orders", "method": {"name": "r²SCAN+rVV10", "program": "dft", "known_error": "On compounds of Ce, Yb and the actinides in our tests, it told rightly whether a magnet has a net moment or is an antiferromagnet in 29 of 41, and gave moments to 30 of 43 that have no magnetic order."}, "notes": ["The moments are spins alone, and a site's is that within a sphere whose radius is about 0.4 of its atom's shortest bond.", "The values with spin–orbit coupling rest on a further run, with no atom moved and the spins started along c. All the others leave it out. A small change in an actinide's spin doesn't show that the coupling matters little.", "A partly filled 5f shell has several states in r²SCAN, and a calculation can end in one that is up to 0.1 eV per atom above the lowest, with another gap and another ranking of the magnetic orders.", "The moments on neptunium are the spins alone, without the orbital moment, which opposes the spin and is usually as large or larger. The real moments on neptunium, and their order, may be quite different, or they may vanish.", "With moments on an open 5f shell, the gap in r²SCAN+rVV10 was typically one to two thirds of HSE06's in our tests, both without spin–orbit coupling, which may narrow them.", "With spin–orbit coupling a gap in r²SCAN+rVV10 is usually too narrow, so it needn't be nearer the real one than the gap without."], "caution": "Some of these results are doubtful; see the notes after them.", "structure": {"cell": {"a": 7.832, "b": 4.529, "c": 8.512, "beta": 107.94}, "sites": [["K", "1a", 0, 0, 0], ["K", "1e", 0.5, 0.5, 0], ["Y", "1f", 0, 0.5, 0.5], ["Np", "1g", 0.5, 0, 0.5], ["Te", "2m", 0.2323, 0, 0.7133], ["Te", "2n", 0.2561, 0.5, 0.2846]], "relaxed_in": "r²SCAN+rVV10", "starting_structure": "a calculated one from the Alexandria database"}, "values": {"magnetic_order": "antiferromagnetic", "kind_of_order_is_decided_in_this_method": false, "net_moment_μB_per_formula_unit": 0.0, "site_moments_μB": {"Np": [3.84, -3.84]}, "with_spin_orbit": {"sizes_of_spin_moments_μB": {"Np": 3.69}}, "without_it_on_the_same_k_points": {"sizes_of_spin_moments_μB": {"Np": 3.84}}, "list_of_orders_from_another_structure_or_filling": [{"order": "the ground state's order (spins opposed in all of the Np–Np pairs at 4.54 Å, none at 7.83 Å and none at 8.49 Å)", "energy_meV_per_magnetic_atom": -206}, {"order": "spins opposed in all of the Np–Np pairs at 4.54 Å, none at 7.83 Å and all at 8.49 Å", "energy_meV_per_magnetic_atom": -205}, {"order": "spins opposed in all of the Np–Np pairs at 4.54 Å, all at 7.83 Å and all at 8.49 Å", "energy_meV_per_magnetic_atom": -205}, {"order": "spins opposed in all of the Np–Np pairs at 4.54 Å, all at 7.83 Å and none at 8.49 Å", "energy_meV_per_magnetic_atom": -201}, {"order": "parallel spins", "energy_meV_per_magnetic_atom": 0}]}, "ground_state": {"method": "r²SCAN+rVV10", "program": "dft", "energy_above_hull_meV_per_atom": 0}, "notes_on_the_results": {"notes": ["By their coarse meshes of k-points, the list's energies can be several meV off.", "The runs in the list of orders had another structure, spin state or filling of the orbitals than the ground state, so their energies don't measure the coupling of its spins.", "Spins are opposed in all of the Np–Np pairs at 4.53 Å. The spins form alternating (010) layers, 4.5 Å apart.", "This is the lowest state found from eight collinear starts. The list's distances and energies, per Np, are from rougher runs with fewer k-points, on the structure relaxed from parallel spins. With the two compared states relaxed and with the full k-points, this state lies 205 meV per Np below parallel spins. The list leaves out further states, from −0.7 up.", "Its orders lie further apart than couplings of spins could put them, mostly by their fillings of the 5f orbitals, so the order is in doubt."]}}